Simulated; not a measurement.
{"formula": "Ti3BO", "space_group": "Cmcm", "property": "orbital make-up of the electronic states", "method": {"name": "r²SCAN, with Löwdin's projections of the states", "program": "our DFT code", "known_error": "In our tests on 61 crystals, our DFT code and VASP agreed within 0.05 eV on a centre and 1 point on a share nine times in ten, but another choice of orbitals often changes a share by 10 to 60% of itself, and typically moves a centre by 0.1 eV, or by 0.3 for an early metal's d and 0.7 for a metal's p."}, "notes": ["Our DFT code projects the states on free atoms' orbitals, made orthogonal by Löwdin's method, and our own script averages over energy, so counts and shares are approximate.", "A shell's centre is the mean energy of the middle 80% of its filled states, over all its element's atoms, and its marks are the means around their 10% and 90% points. Its count includes its share of the bonds, so a formally empty shell has one too.", "What a shell has below the lowest energy that is counted, as in the 2s bands of N, O and F, is left out, so its count can be short.", "Energies are from the Fermi level, and states are counted down to −12 eV. A shell may have gaps between its marks, so its centre is a mean and needn't be a level. Weight in a distant band can pull a mark far out, and the centre too.", "Densities of states are of both spins, and are converged to about 5%, except beside narrow peaks and in dips. Those at the Fermi level are averaged over about 0.1 eV, so beside a steep edge they take in its tail.", "The rest of the states lies in shells that aren't named, such as most elements' outer s, or in no orbital, as between the atoms. Most metals' empty p shells aren't projected on, so their neighbours' counts and shares take in part of that weight."], "structure": {"cell": {"a": 3.086, "b": 9.886, "c": 7.517}, "sites": [["Ti", "4c", 0, 0.0759, 0.25], ["Ti", "8f", 0, 0.3592, 0.0644], ["B", "4c", 0, 0.7406, 0.25], ["O", "4a", 0, 0, 0]], "relaxed_in": "r²SCAN", "starting_structure": "a calculated one from the Alexandria database"}, "values": {"filled_shells": {"Ti 3d": {"electrons_per_atom": 2.8, "centre_eV": -1.9, "lower_mark_eV": -6.7, "upper_mark_eV": -0.2}, "B 2p": {"electrons_per_atom": 2.8, "centre_eV": -2.48, "lower_mark_eV": -3.8, "upper_mark_eV": -1.0}, "O 2p": {"electrons_per_atom": 4.9, "centre_eV": -7.4, "lower_mark_eV": -8.2, "upper_mark_eV": -6.3}}, "states_at_the_fermi_level_per_eV_per_atom": 0.62, "mean_states_per_eV_per_atom_in_ranges_from_the_fermi_level": {"−1.5 to 0 eV": 0.73, "−0.3 to 0 eV": 0.85, "0 to 0.3 eV": 0.49, "0 to 1.5 eV": 0.48}, "shares_at_the_fermi_level_percent": {"Ti 3d": 86, "B 2p": 5, "O 2p": 2, "the rest": 7}, "states_at_the_fermi_level_per_eV_per_atom_of_its_element": {"Ti 3d": 0.9, "B 2p": 0.15, "O 2p": 0.047}}, "ground_state": {"method": "r²SCAN", "program": "our DFT code", "energy_above_hull_meV_per_atom": 18, "magnetic_order": "none"}, "notes_on_the_results": {"notes": ["Within 1.5 eV of the Fermi level the density of states, per eV and atom and averaged over about 0.1 eV, is highest (0.88) at −0.20 eV. It stays above half of that from −1.53 to +0.28 eV, which reaches beyond those 1.5 eV. Within 1.5 eV of the Fermi level it is lowest (0.24) at +0.50 eV."]}, "run_times": {"this_property": ["Our DFT code, r²SCAN single point with density of states (10 atoms, 720 k-points, 4,356-point k-mesh for the density of states): 22 s on 16 vCPUs (AMD EPYC)."]}}